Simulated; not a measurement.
{"material": "amorphous La₀.₉Zr₀.₁O₀.₉₄N₀.₄ on GaN", "family": "amorphous insulators on GaN and silicon carbide", "design": {"channel": "GaN", "host": "La", "guest": "Zr", "share": 0.1, "nitrogen": 0.3}, "what": "one periodic stack of amorphous La₀.₉Zr₀.₁O₀.₉₄N₀.₄ and GaN(0001), with two interfaces", "formula": "Ga120La37Zr4H18N139O44", "method": "Quenched from the melt with the learned potential PET-MAD, and partly relaxed in r²SCAN with the channel's inner planes held. The barriers use this stack's line-up, HSE06 edges for the channel, and dielectric-dependent PBE0 edges for the vibrating glass. The channel is two mirrored halves, whose backs are capped with hydrogen and face each other across a gap.", "check_against_measurements": {"summary": "Barriers for holes were compared with 18 photoemission values from three groups, mostly of simple oxides on GaN. A change of insulator within one group's values was 0.63 eV off, against 1.03 eV for predicting no change, but among the metal oxides alone it was hardly better than predicting no change. Barriers for electrons failed the same check (1.6 eV off, no better than no change), and oxynitrides, the interface's own dipole and the other properties are unchecked.", "properties": {"barrier for holes": {"bar": "missed, with an error in a change of 0.63 eV, where 0.5 was allowed and predicting no change gives 1.03", "least_change_taken_as_resolved": "0.65 eV"}}, "failed": {"barrier for electrons": "an error in a change of 1.63 eV, against a bar of 0.50 and 1.60 for predicting no change"}}, "known_limit": "Against 12 measured cases on GaN and SiC, ten of this method's conduction edges were within about 0.8 eV, as often high as low. MgO's was about 3 eV too low, and that of an oxide of Al and Ti 1.5 eV too high. So a change in the barrier for electrons between insulators was no better than predicting none.", "caveats": ["By our own rule, a cell is partly crystallised if its cations' strongest Bragg peak is over half a perfect crystal's. Glassy ones have 0.15 to 0.4 of it, and some lie between.", "The hybrid's gaps of these glasses can miss those of real films by about 2 eV either way. Silica's is 9.9 eV against a measured 8.9 (Afanas'ev and Stesmans, 2000), and MgO's barriers on GaN are 2.3 eV for holes and 0.1 for electrons, against a measured 1.2 and 2.8 (Supardan and colleagues, 2019)."], "against_photoemission": "This very pair wasn't compared. In the check's La₂O₃ on GaN, the barrier for holes is 0.97 eV below one group's measured value. Nitrogen moves the valence edge, and this design may miss by another amount.", "quench_ps": 13.8, "partly_crystallised": false, "strongest_bragg_peak_of_the_cations": 0.364, "barriers_ev": {"electrons": -0.034, "holes": 0.025}, "r2scan_gap_at_one_k_point_ev": 0.33, "largest_force_left_ev_angstrom": 0.382, "structure_from_learned_potential": {"lattice_angstrom": [[9.567, 5.524, 0.0], [-9.567, 5.524, 0.0], [0.0, 0.0, 48.549]], "sites_fractional": [["Ga", 0.0075, 0.5143, 0.5795], ["Ga", 0.1783, 0.8429, 0.5806], ["Ga", 0.9919, 0.9913, 0.5802], ["Ga", 0.1388, 0.3179, 0.5807], ["Ga", 0.3419, 0.6588, 0.5785], ["Ga", 0.3313, 0.1822, 0.5781], ["Ga", 0.4668, 0.46, 0.5801], ["Ga", 0.6634, 0.8283, 0.5686], ["Ga", 0.5084, 0.0001, 0.5794], ["Ga", 0.6714, 0.3317, 0.5807], ["Ga", 0.8299, 0.6641, 0.5707], ["Ga", 0.8523, 0.1836, 0.5795], ["N", 0.18, 0.6767, 0.5665], ["N", 0.3413, 0.0118, 0.5669], ["N", 0.1544, 0.1589, 0.5651], ["N", 0.319, 0.4841, 0.5652], ["N", 0.4975, 0.8306, 0.5635], ["N", 0.509, 0.3302, 0.5629], ["N", 0.6541, 0.6536, 0.5668], ["N", 0.8308, 0.9997, 0.5648], ["N", 0.6753, 0.1663, 0.566], ["N", 0.834, 0.4999, 0.5648], ["N", 0.0025, 0.8299, 0.5651], ["N", 0.0012, 0.3504, 0.5623], ["Ga", 0.1679, 0.6676, 0.5256], ["Ga", 0.3349, 0.0026, 0.5256], ["Ga", 0.1656, 0.1667, 0.5249], ["Ga", 0.3304, 0.4972, 0.525], ["Ga", 0.4965, 0.8334, 0.5232], ["Ga", 0.5017, 0.3326, 0.524], ["Ga", 0.6634, 0.6622, 0.5232], ["Ga", 0.8363, 0.0039, 0.524], ["Ga", 0.6684, 0.167, 0.5256], ["Ga", 0.8334, 0.4964, 0.5242], ["Ga", 0.0033, 0.8355, 0.5242], ["Ga", 0.001, 0.3358, 0.5237], ["N", 0.0, 0.5, 0.5112], ["N", 0.1667, 0.8333, 0.5112], ["N", 0.0, 0.0, 0.5112], ["N", 0.1667, 0.3333, 0.5112], ["N", 0.3333, 0.6667, 0.5112], ["N", 0.3333, 0.1667, 0.5112], ["N", 0.5, 0.5, 0.5112], ["N", 0.6667, 0.8333, 0.5112], ["N", 0.5, 0.0, 0.5112], ["N", 0.6667, 0.3333, 0.5112], ["N", 0.8333, 0.6667, 0.5112], ["N", 0.8333, 0.1667, 0.5112], ["Ga", 0.0, 0.5, 0.4709], ["Ga", 0.1667, 0.8333, 0.4709], ["Ga", 0.0, 0.0, 0.4709], ["Ga", 0.1667, 0.3333, 0.4709], ["Ga", 0.3333, 0.6667, 0.4709], ["Ga", 0.3333, 0.1667, 0.4709], ["Ga", 0.5, 0.5, 0.4709], ["Ga", 0.6667, 0.8333, 0.4709], ["Ga", 0.5, 0.0, 0.4709], ["Ga", 0.6667, 0.3333, 0.4709], ["Ga", 0.8333, 0.6667, 0.4709], ["Ga", 0.8333, 0.1667, 0.4709], ["N", 0.1667, 0.6667, 0.4577], ["N", 0.3333, 1.0, 0.4577], ["N", 0.1667, 0.1667, 0.4577], ["N", 0.3333, 0.5, 0.4577], ["N", 0.5, 0.8333, 0.4577], ["N", 0.5, 0.3333, 0.4577], ["N", 0.6667, 0.6667, 0.4577], ["N", 0.8333, 1.0, 0.4577], ["N", 0.6667, 0.1667, 0.4577], ["N", 0.8333, 0.5, 0.4577], ["N", 0.0, 0.8333, 0.4577], ["N", 1.0, 0.3333, 0.4577], ["Ga", 0.1667, 0.6667, 0.4174], ["Ga", 0.3333, 1.0, 0.4174], ["Ga", 0.1667, 0.1667, 0.4174], ["Ga", 0.3333, 0.5, 0.4174], ["Ga", 0.5, 0.8333, 0.4174], ["Ga", 0.5, 0.3333, 0.4174], ["Ga", 0.6667, 0.6667, 0.4174], ["Ga", 0.8333, 1.0, 0.4174], ["Ga", 0.6667, 0.1667, 0.4174], ["Ga", 0.8333, 0.5, 0.4174], ["Ga", 0.0, 0.8333, 0.4174], ["Ga", 1.0, 0.3333, 0.4174], ["N", 0.0, 0.5, 0.4043], ["N", 0.1667, 0.8333, 0.4043], ["N", 0.0, 0.0, 0.4043], ["N", 0.1667, 0.3333, 0.4043], ["N", 0.3333, 0.6667, 0.4043], ["N", 0.3333, 0.1667, 0.4043], ["N", 0.5, 0.5, 0.4043], ["N", 0.6667, 0.8333, 0.4043], ["N", 0.5, 0.0, 0.4043], ["N", 0.6667, 0.3333, 0.4043], ["N", 0.8333, 0.6667, 0.4043], ["N", 0.8333, 0.1667, 0.4043], ["Ga", 0.0, 0.5, 0.3639], ["Ga", 0.1667, 0.8333, 0.3639], ["Ga", 0.0, 0.0, 0.3639], ["Ga", 0.1667, 0.3333, 0.3639], ["Ga", 0.3333, 0.6667, 0.3639], ["Ga", 0.3333, 0.1667, 0.3639], ["Ga", 0.5, 0.5, 0.3639], ["Ga", 0.6667, 0.8333, 0.3639], ["Ga", 0.5, 0.0, 0.3639], ["Ga", 0.6667, 0.3333, 0.3639], ["Ga", 0.8333, 0.6667, 0.3639], ["Ga", 0.8333, 0.1667, 0.3639], ["N", 0.1667, 0.6667, 0.3508], ["N", 0.3333, 1.0, 0.3508], ["N", 0.1667, 0.1667, 0.3508], ["N", 0.3333, 0.5, 0.3508], ["N", 0.5, 0.8333, 0.3508], ["N", 0.5, 0.3333, 0.3508], ["N", 0.6667, 0.6667, 0.3508], ["N", 0.8333, 1.0, 0.3508], ["N", 0.6667, 0.1667, 0.3508], ["N", 0.8333, 0.5, 0.3508], ["N", 0.0, 0.8333, 0.3508], ["N", 1.0, 0.3333, 0.3508], ["H", 0.3333, 1.0, 0.3297], ["H", 0.1667, 0.1667, 0.3297], ["H", 0.3333, 0.5, 0.3297], ["H", 0.5, 0.8333, 0.3297], ["H", 0.6667, 0.6667, 0.3297], ["H", 0.6667, 0.1667, 0.3297], ["H", 0.8333, 0.5, 0.3297], ["H", 0.0, 0.8333, 0.3297], ["H", 1.0, 0.3333, 0.3297], ["Ga", 0.0077, 0.5116, 0.9985], ["Ga", 0.1735, 0.8472, 0.0001], ["Ga", 0.9929, 0.9987, 0.9983], ["Ga", 0.1738, 0.3281, 0.0015], ["Ga", 0.3325, 0.6586, 0.9996], ["Ga", 0.3403, 0.1705, 1.0], ["Ga", 0.5033, 0.505, 0.0127], ["Ga", 0.6708, 0.8375, 0.9992], ["Ga", 0.5077, 0.9994, 0.0], ["Ga", 0.6529, 0.3266, 0.9999], ["Ga", 0.8305, 0.664, 0.9967], ["Ga", 0.8419, 0.1867, 0.0008], ["N", 0.172, 0.6754, 0.0117], ["N", 0.3435, 0.0058, 0.0131], ["N", 0.1663, 0.1574, 0.0129], ["N", 0.3317, 0.4972, 0.0157], ["N", 0.4999, 0.8286, 0.0124], ["N", 0.499, 0.3351, 0.0161], ["N", 0.6731, 0.6731, 0.0132], ["N", 0.8329, 0.0096, 0.0121], ["N", 0.668, 0.1698, 0.0132], ["N", 0.8313, 0.496, 0.01], ["N", 0.9961, 0.8315, 0.011], ["N", 0.0137, 0.347, 0.0126], ["Ga", 0.1673, 0.668, 0.0532], ["Ga", 0.3349, 0.0005, 0.0537], ["Ga", 0.1665, 0.1646, 0.0536], ["Ga", 0.3298, 0.4998, 0.0559], ["Ga", 0.5, 0.8328, 0.0533], ["Ga", 0.4997, 0.33, 0.056], ["Ga", 0.6718, 0.6717, 0.0549], ["Ga", 0.8339, 0.0018, 0.0532], ["Ga", 0.6666, 0.1665, 0.0538], ["Ga", 0.8332, 0.4995, 0.0527], ["Ga", 0.9997, 0.8335, 0.0527], ["Ga", 0.0017, 0.3354, 0.0537], ["N", 0.0, 0.5, 0.0667], ["N", 0.1667, 0.8333, 0.0667], ["N", 0.0, 0.0, 0.0667], ["N", 0.1667, 0.3333, 0.0667], ["N", 0.3333, 0.6667, 0.0667], ["N", 0.3333, 0.1667, 0.0667], ["N", 0.5, 0.5, 0.0667], ["N", 0.6667, 0.8333, 0.0667], ["N", 0.5, 0.0, 0.0667], ["N", 0.6667, 0.3333, 0.0667], ["N", 0.8333, 0.6667, 0.0667], ["N", 0.8333, 0.1667, 0.0667], ["Ga", 0.0, 0.5, 0.107], ["Ga", 0.1667, 0.8333, 0.107], ["Ga", 0.0, 0.0, 0.107], ["Ga", 0.1667, 0.3333, 0.107], ["Ga", 0.3333, 0.6667, 0.107], ["Ga", 0.3333, 0.1667, 0.107], ["Ga", 0.5, 0.5, 0.107], ["Ga", 0.6667, 0.8333, 0.107], ["Ga", 0.5, 0.0, 0.107], ["Ga", 0.6667, 0.3333, 0.107], ["Ga", 0.8333, 0.6667, 0.107], ["Ga", 0.8333, 0.1667, 0.107], ["N", 0.1667, 0.6667, 0.1202], ["N", 0.3333, 1.0, 0.1202], ["N", 0.1667, 0.1667, 0.1202], ["N", 0.3333, 0.5, 0.1202], ["N", 0.5, 0.8333, 0.1202], ["N", 0.5, 0.3333, 0.1202], ["N", 0.6667, 0.6667, 0.1202], ["N", 0.8333, 1.0, 0.1202], ["N", 0.6667, 0.1667, 0.1202], ["N", 0.8333, 0.5, 0.1202], ["N", 0.0, 0.8333, 0.1202], ["N", 1.0, 0.3333, 0.1202], ["Ga", 0.1667, 0.6667, 0.1605], ["Ga", 0.3333, 1.0, 0.1605], ["Ga", 0.1667, 0.1667, 0.1605], ["Ga", 0.3333, 0.5, 0.1605], ["Ga", 0.5, 0.8333, 0.1605], ["Ga", 0.5, 0.3333, 0.1605], ["Ga", 0.6667, 0.6667, 0.1605], ["Ga", 0.8333, 1.0, 0.1605], ["Ga", 0.6667, 0.1667, 0.1605], ["Ga", 0.8333, 0.5, 0.1605], ["Ga", 0.0, 0.8333, 0.1605], ["Ga", 1.0, 0.3333, 0.1605], ["N", 0.0, 0.5, 0.1737], ["N", 0.1667, 0.8333, 0.1737], ["N", 0.0, 0.0, 0.1737], ["N", 0.1667, 0.3333, 0.1737], ["N", 0.3333, 0.6667, 0.1737], ["N", 0.3333, 0.1667, 0.1737], ["N", 0.5, 0.5, 0.1737], ["N", 0.6667, 0.8333, 0.1737], ["N", 0.5, 0.0, 0.1737], ["N", 0.6667, 0.3333, 0.1737], ["N", 0.8333, 0.6667, 0.1737], ["N", 0.8333, 0.1667, 0.1737], ["Ga", 0.0, 0.5, 0.214], ["Ga", 0.1667, 0.8333, 0.214], ["Ga", 0.0, 0.0, 0.214], ["Ga", 0.1667, 0.3333, 0.214], ["Ga", 0.3333, 0.6667, 0.214], ["Ga", 0.3333, 0.1667, 0.214], ["Ga", 0.5, 0.5, 0.214], ["Ga", 0.6667, 0.8333, 0.214], ["Ga", 0.5, 0.0, 0.214], ["Ga", 0.6667, 0.3333, 0.214], ["Ga", 0.8333, 0.6667, 0.214], ["Ga", 0.8333, 0.1667, 0.214], ["N", 0.1667, 0.6667, 0.2272], ["N", 0.3333, 1.0, 0.2272], ["N", 0.1667, 0.1667, 0.2272], ["N", 0.3333, 0.5, 0.2272], ["N", 0.5, 0.8333, 0.2272], ["N", 0.5, 0.3333, 0.2272], ["N", 0.6667, 0.6667, 0.2272], ["N", 0.8333, 1.0, 0.2272], ["N", 0.6667, 0.1667, 0.2272], ["N", 0.8333, 0.5, 0.2272], ["N", 0.0, 0.8333, 0.2272], ["N", 1.0, 0.3333, 0.2272], ["H", 0.3333, 1.0, 0.2482], ["H", 0.1667, 0.1667, 0.2482], ["H", 0.3333, 0.5, 0.2482], ["H", 0.5, 0.8333, 0.2482], ["H", 0.6667, 0.6667, 0.2482], ["H", 0.6667, 0.1667, 0.2482], ["H", 0.8333, 0.5, 0.2482], ["H", 0.0, 0.8333, 0.2482], ["H", 1.0, 0.3333, 0.2482], ["La", 0.7033, 0.9348, 0.7746], ["O", 0.1524, 0.0639, 0.7332], ["N", 0.1732, 0.503, 0.8095], ["La", 0.053, 0.5485, 0.8443], ["La", 0.878, 0.3633, 0.6428], ["La", 0.471, 0.5272, 0.6456], ["La", 0.8433, 0.2942, 0.7584], ["O", 0.4045, 0.652, 0.6143], ["O", 0.965, 0.0044, 0.96], ["O", 0.3084, 0.1145, 0.8931], ["O", 0.0644, 0.0743, 0.8443], ["O", 0.0307, 0.5613, 0.9569], ["O", 0.952, 0.2715, 0.8473], ["O", 0.1627, 0.5114, 0.8882], ["N", 0.4161, 0.2259, 0.6785], ["O", 0.6969, 0.2152, 0.9112], ["La", 0.0094, 0.6349, 0.7121], ["La", 0.3852, 0.7124, 0.8787], ["La", 0.2556, 0.986, 0.695], ["O", 0.7911, 0.6301, 0.9589], ["O", 0.6284, 0.5367, 0.8051], ["La", 0.1725, 0.1135, 0.9372], ["N", 0.3398, 0.6109, 0.9617], ["La", 0.3006, 0.2999, 0.7397], ["O", 0.633, 0.9918, 0.8622], ["La", 0.46, 0.9627, 0.8242], ["La", 0.7293, 0.9262, 0.6329], ["O", 0.4487, 0.2196, 0.7479], ["La", 0.0912, 0.1475, 0.6422], ["O", 0.5184, 0.9757, 0.6171], ["La", 0.7041, 0.6263, 0.7575], ["O", 0.5126, 0.1929, 0.8405], ["O", 0.5176, 0.5027, 0.7257], ["N", 0.9811, 0.2355, 0.6115], ["La", 0.7366, 0.2362, 0.8629], ["O", 0.729, 0.4331, 0.7602], ["La", 0.9255, 0.9624, 0.7106], ["O", 0.3509, 0.5944, 0.6732], ["O", 0.1958, 0.905, 0.9621], ["La", 0.4708, 0.4598, 0.9475], ["O", 0.8329, 0.4736, 0.6831], ["O", 0.005, 0.709, 0.8131], ["La", 0.4904, 0.3559, 0.875], ["O", 0.3784, 0.4488, 0.8531], ["La", 0.091, 0.2541, 0.807], ["La", 0.146, 0.29, 0.8739], ["La", 0.5439, 0.2978, 0.7946], ["N", 0.0537, 0.9607, 0.6738], ["N", 0.6822, 0.322, 0.6194], ["La", 0.1337, 0.4305, 0.9373], ["O", 0.044, 0.4945, 0.7438], ["O", 0.8164, 0.764, 0.8613], ["N", 0.0346, 0.8088, 0.9088], ["O", 0.1365, 0.752, 0.6731], ["La", 0.7814, 0.4165, 0.9405], ["O", 0.6826, 0.1942, 0.7217], ["N", 0.6659, 0.8987, 0.7251], ["O", 0.5498, 0.7254, 0.9113], ["O", 0.2598, 0.7979, 0.8532], ["La", 0.0538, 0.9136, 0.7764], ["O", 0.1971, 0.8721, 0.6183], ["La", 0.3164, 0.766, 0.6442], ["N", 0.4117, 0.22, 0.9618], ["La", 0.4663, 0.1608, 0.6352], ["La", 0.8062, 0.0677, 0.9381], ["O", 0.566, 0.8141, 0.8193], ["N", 0.9386, 0.1367, 0.7715], ["O", 0.6447, 0.4937, 0.9112], ["La", 0.4635, 0.0836, 0.9273], ["La", 0.7894, 0.7362, 0.9176], ["Zr", 0.4775, 0.7872, 0.9443], ["O", 0.8265, 0.8243, 0.7977], ["O", 0.8679, 0.2545, 0.9631], ["La", 0.1914, 0.6678, 0.7749], ["La", 0.4486, 0.0143, 0.7497], ["O", 0.6909, 0.7128, 0.6466], ["Zr", 0.8107, 0.6396, 0.8284], ["O", 0.6744, 0.8309, 0.9602], ["N", 0.8019, 0.472, 0.8466], ["Zr", 0.67, 0.0395, 0.6966], ["La", 0.9717, 0.7707, 0.6419], ["O", 0.543, 0.9895, 0.9615], ["O", 0.4162, 0.6916, 0.7661], ["N", 0.9505, 0.9482, 0.6175], ["La", 0.1416, 0.9226, 0.8674], ["O", 0.259, 0.7942, 0.7303], ["N", 0.3653, 0.312, 0.6111], ["La", 0.4222, 0.5708, 0.8083], ["O", 0.016, 0.1858, 0.9136], ["O", 0.2883, 0.9239, 0.7867], ["La", 0.4256, 0.7134, 0.7148], ["N", 0.9249, 0.7705, 0.7395], ["Zr", 0.1432, 0.7571, 0.9346], ["La", 0.6129, 0.3584, 0.7067], ["O", 0.3259, 0.3306, 0.7864], ["N", 0.5652, 0.2931, 0.9613], ["O", 0.2068, 0.3126, 0.9641], ["N", 0.6169, 0.1014, 0.7852], ["O", 0.3254, 0.3636, 0.9118], ["N", 0.472, 0.9259, 0.6821], ["La", 0.7951, 0.9397, 0.8421], ["N", 0.8345, 0.076, 0.6702], ["O", 0.0118, 0.556, 0.6168], ["N", 0.3397, 0.8206, 0.9175]]}, "structure_after_r2scan": {"lattice_angstrom": [[9.567, 5.524, 0.0], [-9.567, 5.524, 0.0], [0.0, 0.0, 48.549]], "sites_fractional": [["Ga", 0.0068, 0.5112, 0.5797], ["Ga", 0.1762, 0.8411, 0.5808], ["Ga", 0.9864, 0.9862, 0.5809], ["Ga", 0.1378, 0.315, 0.5815], ["Ga", 0.3422, 0.6561, 0.5789], ["Ga", 0.3298, 0.182, 0.5777], ["Ga", 0.468, 0.4609, 0.5801], ["Ga", 0.6651, 0.8288, 0.5678], ["Ga", 0.5058, 0.9964, 0.5792], ["Ga", 0.6688, 0.3281, 0.581], ["Ga", 0.83, 0.6632, 0.5714], ["Ga", 0.8509, 0.1802, 0.5794], ["N", 0.1796, 0.6749, 0.5669], ["N", 0.3395, 0.0098, 0.5669], ["N", 0.151, 0.1557, 0.5655], ["N", 0.3184, 0.4822, 0.5652], ["N", 0.4973, 0.8278, 0.5635], ["N", 0.508, 0.3295, 0.5628], ["N", 0.6548, 0.6535, 0.5664], ["N", 0.8308, 0.9995, 0.5642], ["N", 0.6733, 0.163, 0.5659], ["N", 0.8332, 0.4981, 0.5652], ["N", 0.002, 0.8287, 0.565], ["N", 0.0006, 0.3481, 0.5624], ["Ga", 0.1681, 0.6675, 0.5259], ["Ga", 0.3345, 0.0025, 0.5258], ["Ga", 0.1646, 0.1663, 0.5253], ["Ga", 0.33, 0.4966, 0.5252], ["Ga", 0.4963, 0.8332, 0.5233], ["Ga", 0.5019, 0.3329, 0.524], ["Ga", 0.6635, 0.6616, 0.5233], ["Ga", 0.8366, 0.0042, 0.5239], ["Ga", 0.6683, 0.1666, 0.5257], ["Ga", 0.8333, 0.4963, 0.5245], ["Ga", 0.0031, 0.8354, 0.5245], ["Ga", 0.0013, 0.3359, 0.524], ["N", 0.0, 0.5, 0.5112], ["N", 0.1667, 0.8333, 0.5112], ["N", 0.0, 0.0, 0.5112], ["N", 0.1667, 0.3333, 0.5112], ["N", 0.3333, 0.6667, 0.5112], ["N", 0.3333, 0.1667, 0.5112], ["N", 0.5, 0.5, 0.5112], ["N", 0.6667, 0.8333, 0.5112], ["N", 0.5, 0.0, 0.5112], ["N", 0.6667, 0.3333, 0.5112], ["N", 0.8333, 0.6667, 0.5112], ["N", 0.8333, 0.1667, 0.5112], ["Ga", 0.0, 0.5, 0.4709], ["Ga", 0.1667, 0.8333, 0.4709], ["Ga", 0.0, 0.0, 0.4709], ["Ga", 0.1667, 0.3333, 0.4709], ["Ga", 0.3333, 0.6667, 0.4709], ["Ga", 0.3333, 0.1667, 0.4709], ["Ga", 0.5, 0.5, 0.4709], ["Ga", 0.6667, 0.8333, 0.4709], ["Ga", 0.5, 0.0, 0.4709], ["Ga", 0.6667, 0.3333, 0.4709], ["Ga", 0.8333, 0.6667, 0.4709], ["Ga", 0.8333, 0.1667, 0.4709], ["N", 0.1667, 0.6667, 0.4577], ["N", 0.3333, 1.0, 0.4577], ["N", 0.1667, 0.1667, 0.4577], ["N", 0.3333, 0.5, 0.4577], ["N", 0.5, 0.8333, 0.4577], ["N", 0.5, 0.3333, 0.4577], ["N", 0.6667, 0.6667, 0.4577], ["N", 0.8333, 1.0, 0.4577], ["N", 0.6667, 0.1667, 0.4577], ["N", 0.8333, 0.5, 0.4577], ["N", 0.0, 0.8333, 0.4577], ["N", 1.0, 0.3333, 0.4577], ["Ga", 0.1667, 0.6667, 0.4174], ["Ga", 0.3333, 1.0, 0.4174], ["Ga", 0.1667, 0.1667, 0.4174], ["Ga", 0.3333, 0.5, 0.4174], ["Ga", 0.5, 0.8333, 0.4174], ["Ga", 0.5, 0.3333, 0.4174], ["Ga", 0.6667, 0.6667, 0.4174], ["Ga", 0.8333, 1.0, 0.4174], ["Ga", 0.6667, 0.1667, 0.4174], ["Ga", 0.8333, 0.5, 0.4174], ["Ga", 0.0, 0.8333, 0.4174], ["Ga", 1.0, 0.3333, 0.4174], ["N", 0.0, 0.5, 0.4043], ["N", 0.1667, 0.8333, 0.4043], ["N", 0.0, 0.0, 0.4043], ["N", 0.1667, 0.3333, 0.4043], ["N", 0.3333, 0.6667, 0.4043], ["N", 0.3333, 0.1667, 0.4043], ["N", 0.5, 0.5, 0.4043], ["N", 0.6667, 0.8333, 0.4043], ["N", 0.5, 0.0, 0.4043], ["N", 0.6667, 0.3333, 0.4043], ["N", 0.8333, 0.6667, 0.4043], ["N", 0.8333, 0.1667, 0.4043], ["Ga", 0.0, 0.5, 0.3639], ["Ga", 0.1667, 0.8333, 0.3639], ["Ga", 0.0, 0.0, 0.3639], ["Ga", 0.1667, 0.3333, 0.3639], ["Ga", 0.3333, 0.6667, 0.3639], ["Ga", 0.3333, 0.1667, 0.3639], ["Ga", 0.5, 0.5, 0.3639], ["Ga", 0.6667, 0.8333, 0.3639], ["Ga", 0.5, 0.0, 0.3639], ["Ga", 0.6667, 0.3333, 0.3639], ["Ga", 0.8333, 0.6667, 0.3639], ["Ga", 0.8333, 0.1667, 0.3639], ["N", 0.1667, 0.6667, 0.3508], ["N", 0.3333, 1.0, 0.3508], ["N", 0.1667, 0.1667, 0.3508], ["N", 0.3333, 0.5, 0.3508], ["N", 0.5, 0.8333, 0.3508], ["N", 0.5, 0.3333, 0.3508], ["N", 0.6667, 0.6667, 0.3508], ["N", 0.8333, 1.0, 0.3508], ["N", 0.6667, 0.1667, 0.3508], ["N", 0.8333, 0.5, 0.3508], ["N", 0.0, 0.8333, 0.3508], ["N", 1.0, 0.3333, 0.3508], ["H", 0.3333, 1.0, 0.3297], ["H", 0.1667, 0.1667, 0.3297], ["H", 0.3333, 0.5, 0.3297], ["H", 0.5, 0.8333, 0.3297], ["H", 0.6667, 0.6667, 0.3297], ["H", 0.6667, 0.1667, 0.3297], ["H", 0.8333, 0.5, 0.3297], ["H", 0.0, 0.8333, 0.3297], ["H", 1.0, 0.3333, 0.3297], ["Ga", 0.0044, 0.5121, 0.9985], ["Ga", 0.1725, 0.8464, 0.0007], ["Ga", 0.9917, 0.999, 0.9991], ["Ga", 0.1735, 0.3312, 0.0022], ["Ga", 0.327, 0.6559, 0.0003], ["Ga", 0.3409, 0.1746, 0.9998], ["Ga", 0.5005, 0.5077, 0.9986], ["Ga", 0.6688, 0.8347, 0.9993], ["Ga", 0.5051, 0.9984, 0.9999], ["Ga", 0.6471, 0.3273, 0.0], ["Ga", 0.8263, 0.6641, 0.997], ["Ga", 0.8403, 0.186, 0.0005], ["N", 0.1672, 0.6752, 0.0125], ["N", 0.3423, 0.0065, 0.0131], ["N", 0.165, 0.1579, 0.0133], ["N", 0.33, 0.4987, 0.0158], ["N", 0.4979, 0.8287, 0.0125], ["N", 0.4962, 0.3361, 0.0158], ["N", 0.675, 0.6764, 0.0139], ["N", 0.8315, 0.0107, 0.0123], ["N", 0.6665, 0.1696, 0.0128], ["N", 0.8282, 0.4959, 0.0103], ["N", 0.9965, 0.8321, 0.0114], ["N", 0.0092, 0.3466, 0.0128], ["Ga", 0.1672, 0.6676, 0.0532], ["Ga", 0.3353, 0.0017, 0.0534], ["Ga", 0.167, 0.1651, 0.0535], ["Ga", 0.334, 0.5001, 0.0544], ["Ga", 0.4998, 0.832, 0.053], ["Ga", 0.4995, 0.334, 0.0543], ["Ga", 0.6674, 0.6673, 0.0532], ["Ga", 0.8325, 0.0009, 0.053], ["Ga", 0.6661, 0.1672, 0.0533], ["Ga", 0.8319, 0.4994, 0.0524], ["Ga", 0.9982, 0.8324, 0.0525], ["Ga", 0.0021, 0.336, 0.0533], ["N", 0.0, 0.5, 0.0667], ["N", 0.1667, 0.8333, 0.0667], ["N", 0.0, 0.0, 0.0667], ["N", 0.1667, 0.3333, 0.0667], ["N", 0.3333, 0.6667, 0.0667], ["N", 0.3333, 0.1667, 0.0667], ["N", 0.5, 0.5, 0.0667], ["N", 0.6667, 0.8333, 0.0667], ["N", 0.5, 0.0, 0.0667], ["N", 0.6667, 0.3333, 0.0667], ["N", 0.8333, 0.6667, 0.0667], ["N", 0.8333, 0.1667, 0.0667], ["Ga", 0.0, 0.5, 0.107], ["Ga", 0.1667, 0.8333, 0.107], ["Ga", 0.0, 0.0, 0.107], ["Ga", 0.1667, 0.3333, 0.107], ["Ga", 0.3333, 0.6667, 0.107], ["Ga", 0.3333, 0.1667, 0.107], ["Ga", 0.5, 0.5, 0.107], ["Ga", 0.6667, 0.8333, 0.107], ["Ga", 0.5, 0.0, 0.107], ["Ga", 0.6667, 0.3333, 0.107], ["Ga", 0.8333, 0.6667, 0.107], ["Ga", 0.8333, 0.1667, 0.107], ["N", 0.1667, 0.6667, 0.1202], ["N", 0.3333, 1.0, 0.1202], ["N", 0.1667, 0.1667, 0.1202], ["N", 0.3333, 0.5, 0.1202], ["N", 0.5, 0.8333, 0.1202], ["N", 0.5, 0.3333, 0.1202], ["N", 0.6667, 0.6667, 0.1202], ["N", 0.8333, 1.0, 0.1202], ["N", 0.6667, 0.1667, 0.1202], ["N", 0.8333, 0.5, 0.1202], ["N", 0.0, 0.8333, 0.1202], ["N", 1.0, 0.3333, 0.1202], ["Ga", 0.1667, 0.6667, 0.1605], ["Ga", 0.3333, 1.0, 0.1605], ["Ga", 0.1667, 0.1667, 0.1605], ["Ga", 0.3333, 0.5, 0.1605], ["Ga", 0.5, 0.8333, 0.1605], ["Ga", 0.5, 0.3333, 0.1605], ["Ga", 0.6667, 0.6667, 0.1605], ["Ga", 0.8333, 1.0, 0.1605], ["Ga", 0.6667, 0.1667, 0.1605], ["Ga", 0.8333, 0.5, 0.1605], ["Ga", 0.0, 0.8333, 0.1605], ["Ga", 1.0, 0.3333, 0.1605], ["N", 0.0, 0.5, 0.1737], ["N", 0.1667, 0.8333, 0.1737], ["N", 0.0, 0.0, 0.1737], ["N", 0.1667, 0.3333, 0.1737], ["N", 0.3333, 0.6667, 0.1737], ["N", 0.3333, 0.1667, 0.1737], ["N", 0.5, 0.5, 0.1737], ["N", 0.6667, 0.8333, 0.1737], ["N", 0.5, 0.0, 0.1737], ["N", 0.6667, 0.3333, 0.1737], ["N", 0.8333, 0.6667, 0.1737], ["N", 0.8333, 0.1667, 0.1737], ["Ga", 0.0, 0.5, 0.214], ["Ga", 0.1667, 0.8333, 0.214], ["Ga", 0.0, 0.0, 0.214], ["Ga", 0.1667, 0.3333, 0.214], ["Ga", 0.3333, 0.6667, 0.214], ["Ga", 0.3333, 0.1667, 0.214], ["Ga", 0.5, 0.5, 0.214], ["Ga", 0.6667, 0.8333, 0.214], ["Ga", 0.5, 0.0, 0.214], ["Ga", 0.6667, 0.3333, 0.214], ["Ga", 0.8333, 0.6667, 0.214], ["Ga", 0.8333, 0.1667, 0.214], ["N", 0.1667, 0.6667, 0.2272], ["N", 0.3333, 1.0, 0.2272], ["N", 0.1667, 0.1667, 0.2272], ["N", 0.3333, 0.5, 0.2272], ["N", 0.5, 0.8333, 0.2272], ["N", 0.5, 0.3333, 0.2272], ["N", 0.6667, 0.6667, 0.2272], ["N", 0.8333, 1.0, 0.2272], ["N", 0.6667, 0.1667, 0.2272], ["N", 0.8333, 0.5, 0.2272], ["N", 0.0, 0.8333, 0.2272], ["N", 1.0, 0.3333, 0.2272], ["H", 0.3333, 1.0, 0.2482], ["H", 0.1667, 0.1667, 0.2482], ["H", 0.3333, 0.5, 0.2482], ["H", 0.5, 0.8333, 0.2482], ["H", 0.6667, 0.6667, 0.2482], ["H", 0.6667, 0.1667, 0.2482], ["H", 0.8333, 0.5, 0.2482], ["H", 0.0, 0.8333, 0.2482], ["H", 1.0, 0.3333, 0.2482], ["La", 0.689, 0.9073, 0.7744], ["O", 0.137, 0.0402, 0.7333], ["N", 0.1765, 0.4874, 0.8101], ["La", 0.054, 0.5307, 0.8453], ["La", 0.869, 0.3528, 0.6427], ["La", 0.4468, 0.4953, 0.6473], ["La", 0.8268, 0.2652, 0.757], ["O", 0.4047, 0.6457, 0.6146], ["O", 0.9609, 0.9958, 0.9611], ["O", 0.3157, 0.1271, 0.891], ["O", 0.0663, 0.0552, 0.8416], ["O", 0.0199, 0.5559, 0.9573], ["O", 0.9514, 0.2558, 0.8461], ["O", 0.157, 0.4994, 0.8875], ["N", 0.4054, 0.2067, 0.6776], ["O", 0.6974, 0.205, 0.9108], ["La", 0.0008, 0.6132, 0.7125], ["La", 0.3884, 0.6955, 0.8784], ["La", 0.241, 0.9711, 0.6946], ["O", 0.7995, 0.6333, 0.9585], ["O", 0.6167, 0.501, 0.8093], ["La", 0.1607, 0.0996, 0.937], ["N", 0.3091, 0.6184, 0.9616], ["La", 0.2862, 0.2788, 0.7396], ["O", 0.6346, 0.9712, 0.8628], ["La", 0.4558, 0.9416, 0.8236], ["La", 0.6921, 0.8879, 0.6335], ["O", 0.4312, 0.1929, 0.745], ["La", 0.0562, 0.1247, 0.644], ["O", 0.5068, 0.9633, 0.6165], ["La", 0.692, 0.6011, 0.7586], ["O", 0.5178, 0.1765, 0.8388], ["O", 0.5025, 0.4837, 0.7253], ["N", 0.9788, 0.234, 0.6113], ["La", 0.7379, 0.2135, 0.8629], ["O", 0.7105, 0.4069, 0.7598], ["La", 0.9096, 0.936, 0.7124], ["O", 0.3204, 0.5639, 0.6732], ["O", 0.2002, 0.896, 0.9627], ["La", 0.4676, 0.4491, 0.9405], ["O", 0.8246, 0.4551, 0.6831], ["O", 0.9971, 0.6737, 0.8101], ["La", 0.532, 0.3714, 0.868], ["O", 0.392, 0.4579, 0.8555], ["La", 0.0808, 0.2351, 0.8061], ["La", 0.1524, 0.2741, 0.8738], ["La", 0.5248, 0.268, 0.7928], ["N", 0.0381, 0.9407, 0.6747], ["N", 0.6717, 0.3102, 0.6195], ["La", 0.1246, 0.42, 0.9372], ["O", 0.0293, 0.4697, 0.7445], ["O", 0.8174, 0.7455, 0.8601], ["N", 0.0488, 0.8234, 0.9107], ["O", 0.1226, 0.7333, 0.6729], ["La", 0.7757, 0.4082, 0.9401], ["O", 0.6666, 0.1715, 0.7198], ["N", 0.6537, 0.8787, 0.7244], ["O", 0.5307, 0.693, 0.9138], ["O", 0.2576, 0.7813, 0.8523], ["La", 0.046, 0.8885, 0.7772], ["O", 0.1877, 0.8673, 0.6187], ["La", 0.2987, 0.7437, 0.6442], ["N", 0.4066, 0.2126, 0.9606], ["La", 0.4521, 0.1454, 0.6339], ["La", 0.7984, 0.0582, 0.9369], ["O", 0.5609, 0.7962, 0.8188], ["N", 0.921, 0.1102, 0.772], ["O", 0.6586, 0.4893, 0.9087], ["La", 0.4595, 0.0787, 0.9267], ["La", 0.7993, 0.7362, 0.9189], ["Zr", 0.4679, 0.7798, 0.9444], ["O", 0.8175, 0.7931, 0.798], ["O", 0.8656, 0.2466, 0.9625], ["La", 0.1798, 0.6424, 0.7753], ["La", 0.4349, 0.9861, 0.7485], ["O", 0.6657, 0.6833, 0.6486], ["Zr", 0.8115, 0.6186, 0.8281], ["O", 0.6695, 0.8324, 0.9603], ["N", 0.7971, 0.4578, 0.8504], ["Zr", 0.6575, 0.0161, 0.6954], ["La", 0.9605, 0.7551, 0.6423], ["O", 0.533, 0.9826, 0.9616], ["O", 0.4108, 0.6752, 0.7658], ["N", 0.9253, 0.9271, 0.6173], ["La", 0.1566, 0.9237, 0.8679], ["O", 0.2461, 0.7687, 0.73], ["N", 0.3641, 0.3091, 0.6105], ["La", 0.4186, 0.553, 0.8085], ["O", 0.9857, 0.1277, 0.9084], ["O", 0.2791, 0.9068, 0.7865], ["La", 0.4155, 0.686, 0.7145], ["N", 0.9082, 0.7444, 0.7398], ["Zr", 0.1474, 0.7504, 0.935], ["La", 0.5996, 0.3395, 0.7062], ["O", 0.3194, 0.3079, 0.7862], ["N", 0.5581, 0.2887, 0.9602], ["O", 0.1884, 0.3043, 0.9653], ["N", 0.6034, 0.072, 0.7833], ["O", 0.2701, 0.3418, 0.9144], ["N", 0.4633, 0.8939, 0.6804], ["La", 0.7989, 0.9219, 0.8419], ["N", 0.8194, 0.0541, 0.6683], ["O", 0.0088, 0.5484, 0.6172], ["N", 0.3446, 0.8218, 0.9162]]}, "definitions": "The barrier for holes is the channel's valence edge less the insulator's, and that for electrons is the insulator's conduction edge less the channel's. By our own rule, the glass's valence edge passes over one filled level for every 20 anions, which in oxides usually puts it 0.2 to 0.7 eV under the highest, and with nitrogen can put it further. Its conduction edge passes over up to as many empty levels that are spread over fewer than ten atoms.", "run_times": ["r²SCAN and HSE06 on the channel's crystal (4 atoms): 11 s on 16 vCPUs (Intel Xeon).", "melt, quench and vibrations of the glass with PET-MAD, 6 runs (94 atoms): 855 to 1,667 s each on 4 vCPUs (AMD EPYC, Intel Xeon).", "r²SCAN relaxation of the glass in the DFT code, 6 runs (94 atoms): 215 to 1,135 s each on 16 vCPUs (AMD EPYC, Intel Xeon).", "levels of the glass in the DFT code, once with HSE06 and twice with dielectric-dependent PBE0, 6 runs (94 atoms): 375 to 855 s each on 16 vCPUs (AMD EPYC, Intel Xeon).", "melt and quench of the insulator on the channel with PET-MAD, 10 runs (272 atoms): 730 to 1,645 s each on 16 vCPUs (AMD EPYC, Intel Xeon).", "r²SCAN relaxation of the stack in the DFT code, 10 runs (362 atoms): 528 to 1,368 s each on 16 vCPUs (AMD EPYC)."]}